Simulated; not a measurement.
{"material": "amorphous SiO₂/largely crystalline HfO₂ with an oxide layer of 50% Pb and 50% Sr", "family": "dipole layers between amorphous silica and largely crystalline hafnia", "design": {"dopant": "Sr", "codopant": "Pb", "share": 50}, "added_cations_1e14_per_cm2": {"Pb": 3.63, "Sr": 3.63}, "method": "Learned potentials made this structure. NEP89 quenched the two films, and PET-MAD relaxed them, and then, with every mass set to 25 u, melted the middle of the stack at 5000 K, held it at 3200 K for 4.5 ps, cooled it to 1400 K in 9 ps and then to 100 K, and relaxed it. r²SCAN at 500 eV (PAW, Γ point, dipole correction) then relaxed it for up to 12 steps, towards 0.12 eV/Å. Atoms tagged 0 stayed where the potentials put them, and those tagged 2 moved as one body. The undoped stacks' and crystalline oxides' values were calculated beforehand in the DFT code, with the same PAW files. A threshold shift is the vacuum step of a blank, which is the same stack with a layer of HfO₂, less this stack's.", "check_against_measurements": "This method missed its check: for six elements, differences between mean shifts were 0.32 V off, where 0.25 was allowed and predicting no change gives 0.44. That supports a large change's direction, and not its size. The other quantities are unchecked. No measured shift was compared for Pb. Measured with Sr alone, in other stacks: the most negative of five caps of unknown dose (Kirsch et al., Applied Physics Letters, 2008), whose shifts were 0.25 to 0.6 V in size (Sivasubramani et al., VLSI Symposium 2007).", "limits": "There is no silicon channel, gate metal or fixed charge, and the layer was put at the interface by hand. The potentials have no explicit long-range electrostatics. PET-MAD's energies favour large dipoles more than r²SCAN's do, so it probably exaggerates differences between layers. The slab's free faces can set its gap. The melt's height is fixed by an assumed volume for each oxide, which the added thickness mostly repeats.", "note": "This is one small glass. Its step scatters from glass to glass by 0.6 to 1.2 V, depending on the layer, so only the mean of many is a prediction. A state's shares are as the DFT code divides it among the atoms, and another division would give other shares.", "zero_of_the_shifts": "The blank only adds HfO₂ to HfO₂, which should shift nothing, yet its vacuum step lies 0.26 ± 0.05 V from that of the stack with no layer, for an unknown cause. So the zero of these shifts is unsure by about that much, and those from the blank were mostly more negative than the measured ones.", "threshold_shift_of_all_cells_V": {"mean": -1.064, "standard_error": 0.081, "cells": 126, "mean_from_the_stack_with_no_layer": -0.791}, "r2SCAN": {"vacuum_step_hafnia_less_silica_eV": -1.103, "slab_gap_eV": 3.362, "highest_filled_state_shares": {"O": 0.8, "Si": 0.03, "Hf": 0.0, "Sr": 0.01, "Pb": 0.16}, "lowest_empty_state_shares": {"O": 0.32, "Si": 0.03, "Hf": 0.01, "Sr": 0.06, "Pb": 0.59}, "threshold_shift_V": 0.137, "largest_force_left_eV_per_angstrom": 0.065, "dopants": {"Pb": {"effective_coordination_number": 3.07, "oxygen_bond_angstrom": 2.274, "share_of_its_oxygens_on_Si": 0.92, "share_of_its_oxygens_on_Hf": 0.08}, "Sr": {"effective_coordination_number": 5.67, "oxygen_bond_angstrom": 2.523, "share_of_its_oxygens_on_Si": 0.55, "share_of_its_oxygens_on_Hf": 0.6}}, "Si_O_Si_bridges": 39, "oxygens_on_one_Si": 18, "O_O_bonds": 0}, "HSE06_on_that_structure": {"vacuum_step_hafnia_less_silica_eV": -1.195, "slab_gap_eV": 4.141}, "structure_from_the_learned_potentials": {"cell_angstrom": [10.5, 10.5, 29.0], "elements": "O Si Si Si O O O Si O O O O O O O Si O O Si Si O O Si O O Si O O Si O Si O Si O Si O O O Si O O O O O Si Si O O O Si O O O O Si O O Si O O O O O Si O Si O Si Si Si O O O O Hf O O O Hf Hf O Hf O Hf Hf O O Hf O O O O Hf O O O O Hf Hf O O O Hf O O Hf O O O O Hf O Hf Hf O O Hf Hf Hf O O O O O O O O O Hf O O Hf Hf Hf Hf O O O O Hf O O O O O O O Sr Pb Pb O O O Pb Sr Sr Pb Sr O O", "tags": "0001010110010101001110110111000101111000000100001001010101111010110001011212121111122222121211121222222211212221121212112122121111212212112221111111111111111111", "positions_angstrom": [[7.743, 0.365, 5.39], [9.655, 6.299, 8.008], [7.18, 1.645, 6.265], [9.895, 7.049, 10.845], [1.966, 5.513, 5.592], [2.418, 3.294, 9.502], [10.245, 7.582, 7.223], [2.867, 9.546, 10.053], [2.566, 0.632, 10.442], [6.762, 8.245, 5.195], [7.498, 1.3, 7.843], [0.418, 8.06, 13.926], [8.402, 5.485, 7.358], [10.334, 1.816, 13.46], [0.429, 5.288, 7.93], [7.265, 0.533, 11.532], [3.124, 0.401, 6.616], [3.268, 7.054, 7.354], [3.259, 7.944, 12.624], [5.152, 7.761, 10.458], [3.987, 3.708, 16.259], [9.973, 4.476, 5.638], [4.577, 2.281, 16.753], [8.381, 5.822, 18.383], [5.882, 6.712, 7.183], [9.822, 2.412, 12.058], [9.5, 8.682, 10.684], [7.238, 10.403, 9.991], [1.796, 0.036, 7.486], [5.55, 1.588, 6.065], [4.544, 6.226, 7.941], [2.376, 8.545, 11.267], [3.195, 3.532, 8.033], [9.197, 6.491, 9.504], [0.612, 8.485, 15.493], [9.47, 3.985, 12.233], [8.541, 6.951, 11.95], [1.057, 1.199, 8.38], [6.973, 10.341, 8.392], [4.412, 6.795, 5.056], [4.245, 4.676, 7.558], [9.366, 8.758, 5.204], [4.045, 2.17, 8.141], [0.489, 10.116, 15.398], [7.913, 9.271, 5.784], [8.308, 4.665, 5.961], [7.144, 5.593, 5.157], [2.264, 9.379, 8.532], [9.826, 7.76, 16.226], [2.872, 6.86, 5.776], [5.365, 10.351, 8.034], [4.715, 6.511, 9.516], [7.734, 9.245, 7.433], [6.756, 7.911, 10.385], [6.051, 6.814, 5.571], [0.453, 2.171, 10.868], [7.751, 3.126, 5.935], [7.997, 8.395, 11.3], [5.93, 1.071, 12.174], [3.357, 9.29, 13.524], [2.807, 6.597, 13.397], [1.903, 3.441, 7.02], [8.484, 1.575, 11.581], [0.908, 4.65, 6.498], [4.446, 9.147, 10.013], [6.269, 5.846, 16.496], [0.64, 10.018, 6.515], [0.274, 8.526, 6.024], [4.538, 0.976, 7.183], [1.619, 1.873, 9.792], [1.712, 7.989, 5.386], [7.656, 9.587, 12.361], [7.935, 0.473, 16.326], [2.149, 5.822, 22.123], [9.948, 2.359, 19.756], [10.122, 2.327, 21.916], [0.775, 0.585, 20.342], [2.15, 9.322, 22.126], [4.63, 2.27, 19.8], [4.583, 5.607, 19.82], [0.779, 7.59, 20.242], [9.914, 5.792, 19.851], [8.735, 5.94, 14.492], [3.616, 9.321, 23.523], [6.28, 0.578, 22.421], [7.395, 2.329, 22.124], [4.867, 5.827, 21.939], [6.28, 7.576, 22.422], [3.16, 6.396, 18.792], [4.91, 0.575, 23.896], [0.093, 4.391, 15.971], [7.726, 4.078, 23.94], [9.824, 9.316, 19.834], [6.048, 4.0, 20.206], [0.404, 6.08, 18.098], [7.392, 9.328, 22.126], [7.344, 4.594, 16.456], [3.615, 2.321, 23.523], [8.872, 2.326, 23.504], [10.164, 7.577, 23.871], [7.724, 0.579, 23.939], [10.121, 5.826, 21.916], [3.614, 5.821, 23.521], [4.867, 9.327, 21.94], [8.675, 7.572, 20.157], [1.997, 0.473, 18.744], [2.467, 7.571, 23.94], [0.728, 2.007, 18.174], [2.468, 4.071, 23.939], [4.911, 7.573, 23.896], [1.036, 0.572, 22.404], [0.659, 9.478, 18.32], [1.745, 7.678, 18.264], [1.035, 4.071, 22.401], [3.456, 0.674, 20.202], [2.467, 0.571, 23.944], [7.34, 3.994, 18.561], [8.872, 5.825, 23.504], [9.309, 5.781, 16.397], [3.534, 3.918, 19.748], [10.166, 4.073, 23.872], [8.477, 9.191, 18.264], [10.163, 0.576, 23.872], [4.911, 4.075, 23.898], [5.736, 7.561, 20.176], [4.868, 2.328, 21.94], [6.029, 0.667, 20.201], [3.162, 9.172, 18.698], [4.755, 9.516, 19.834], [5.314, 6.062, 15.254], [2.15, 2.32, 22.126], [7.252, 7.686, 18.678], [1.035, 7.572, 22.402], [8.871, 9.326, 23.504], [7.456, 0.503, 18.176], [7.394, 5.827, 22.124], [6.014, 9.408, 18.294], [8.723, 4.037, 20.049], [7.725, 7.576, 23.938], [6.28, 4.077, 22.422], [10.12, 9.326, 21.916], [8.502, 2.428, 18.134], [8.791, 0.601, 19.831], [0.704, 4.102, 20.219], [4.729, 7.483, 11.989], [3.482, 1.725, 17.89], [5.753, 5.65, 18.092], [0.54, 5.611, 13.494], [7.639, 4.991, 12.93], [4.142, 0.964, 13.504], [0.702, 6.408, 11.318], [5.823, 2.424, 17.963], [7.114, 7.242, 16.642], [4.092, 4.811, 14.093], [9.92, 1.862, 15.903], [7.994, 8.947, 15.112], [0.872, 10.105, 13.027], [1.962, 4.161, 17.792], [1.894, 7.884, 16.288], [4.969, 1.25, 15.61]]}, "structure_after_r2SCAN": {"cell_angstrom": [10.5, 10.5, 29.0], "elements": "O Si Si Si O O O Si O O O O O O O Si O O Si Si O O Si O O Si O O Si O Si O Si O Si O O O Si O O O O O Si Si O O O Si O O O O Si O O Si O O O O O Si O Si O Si Si Si O O O O Hf O O O Hf Hf O Hf O Hf Hf O O Hf O O O O Hf O O O O Hf Hf O O O Hf O O Hf O O O O Hf O Hf Hf O O Hf Hf Hf O O O O O O O O O Hf O O Hf Hf Hf Hf O O O O Hf O O O O O O O Sr Pb Pb O O O Pb Sr Sr Pb Sr O O", "tags": "0001010110010101001110110111000101111000000100001001010101111010110001011212121111122222121211121222222211212221121212112122121111212212112221111111111111111111", "positions_angstrom": [[7.743, 0.365, 5.39], [9.655, 6.299, 8.008], [7.18, 1.645, 6.265], [9.88, 7.157, 10.782], [1.966, 5.513, 5.592], [2.428, 3.312, 9.501], [10.245, 7.582, 7.223], [2.85, 9.58, 10.053], [2.553, 0.673, 10.423], [6.762, 8.245, 5.195], [7.498, 1.3, 7.843], [0.366, 8.176, 13.744], [8.402, 5.485, 7.358], [10.287, 1.997, 13.364], [0.429, 5.288, 7.93], [7.226, 0.61, 11.501], [3.124, 0.401, 6.616], [3.268, 7.054, 7.354], [3.214, 8.02, 12.633], [5.114, 7.781, 10.467], [3.783, 3.872, 16.06], [9.973, 4.476, 5.638], [4.389, 2.459, 16.571], [8.189, 6.025, 18.224], [5.882, 6.712, 7.183], [9.758, 2.543, 11.955], [9.474, 8.785, 10.567], [7.245, 10.395, 9.986], [1.796, 0.036, 7.486], [5.55, 1.588, 6.065], [4.544, 6.226, 7.941], [2.344, 8.62, 11.277], [3.195, 3.532, 8.033], [9.161, 6.53, 9.48], [0.443, 8.625, 15.31], [9.387, 4.111, 12.058], [8.557, 7.089, 11.898], [1.057, 1.199, 8.38], [6.973, 10.341, 8.392], [4.412, 6.795, 5.056], [4.245, 4.676, 7.558], [9.366, 8.758, 5.204], [4.045, 2.17, 8.141], [0.271, 10.252, 15.203], [7.913, 9.271, 5.784], [8.308, 4.665, 5.961], [7.144, 5.593, 5.157], [2.264, 9.379, 8.532], [9.642, 7.912, 16.009], [2.872, 6.86, 5.776], [5.365, 10.351, 8.034], [4.7, 6.523, 9.517], [7.734, 9.245, 7.433], [6.714, 7.947, 10.394], [6.051, 6.814, 5.571], [0.403, 2.233, 10.793], [7.751, 3.126, 5.935], [7.984, 8.513, 11.223], [5.869, 1.121, 12.104], [3.385, 9.37, 13.505], [2.707, 6.677, 13.37], [1.903, 3.441, 7.02], [8.427, 1.671, 11.512], [0.908, 4.65, 6.498], [4.424, 9.17, 10.014], [6.098, 6.04, 16.32], [0.64, 10.018, 6.515], [0.274, 8.526, 6.024], [4.538, 0.976, 7.183], [1.601, 1.901, 9.773], [1.712, 7.989, 5.386], [7.659, 9.68, 12.327], [7.751, 0.691, 16.165], [1.926, 6.038, 21.946], [9.753, 2.569, 19.577], [9.9, 2.543, 21.74], [0.57, 0.791, 20.166], [1.927, 9.538, 21.949], [4.432, 2.474, 19.623], [4.395, 5.81, 19.644], [0.573, 7.808, 20.063], [9.716, 5.996, 19.677], [8.6, 6.037, 14.335], [3.393, 9.537, 23.347], [6.057, 0.794, 22.245], [7.173, 2.545, 21.948], [4.645, 6.043, 21.763], [6.057, 7.792, 22.245], [2.968, 6.596, 18.633], [4.688, 0.791, 23.72], [-0.072, 4.554, 15.838], [7.503, 4.294, 23.764], [9.625, 9.522, 19.651], [5.852, 4.212, 20.034], [0.211, 6.287, 17.927], [7.17, 9.544, 21.95], [7.173, 4.787, 16.299], [3.393, 2.537, 23.347], [8.65, 2.542, 23.328], [9.942, 7.793, 23.694], [7.502, 0.795, 23.762], [9.898, 6.042, 21.74], [3.392, 6.037, 23.345], [4.645, 9.543, 21.764], [8.464, 7.781, 19.99], [1.805, 0.672, 18.584], [2.245, 7.787, 23.763], [0.55, 2.214, 18.01], [2.245, 4.287, 23.763], [4.688, 7.789, 23.72], [0.813, 0.788, 22.228], [0.464, 9.685, 18.138], [1.561, 7.882, 18.108], [0.813, 4.287, 22.225], [3.255, 0.884, 20.036], [2.244, 0.787, 23.768], [7.145, 4.197, 18.396], [8.65, 6.041, 23.327], [9.138, 5.944, 16.242], [3.35, 4.121, 19.56], [9.943, 4.289, 23.696], [8.29, 9.385, 18.073], [9.94, 0.792, 23.695], [4.688, 4.291, 23.721], [5.534, 7.768, 20.0], [4.646, 2.544, 21.764], [5.83, 0.886, 20.02], [2.968, 9.371, 18.548], [4.564, 9.726, 19.657], [5.168, 6.226, 15.062], [1.928, 2.536, 21.949], [7.061, 7.89, 18.507], [0.812, 7.788, 22.225], [8.649, 9.542, 23.328], [7.268, 0.708, 18.011], [7.172, 6.043, 21.948], [5.828, 9.619, 18.124], [8.522, 4.246, 19.884], [7.503, 7.792, 23.762], [6.057, 4.293, 22.246], [9.898, 9.542, 21.74], [8.316, 2.636, 17.97], [8.597, 0.805, 19.651], [0.504, 4.315, 20.043], [4.674, 7.501, 11.991], [3.302, 1.897, 17.704], [5.558, 5.85, 17.907], [0.45, 5.701, 13.394], [7.538, 5.128, 12.735], [4.007, 1.055, 13.351], [0.702, 6.52, 11.213], [5.629, 2.629, 17.771], [6.942, 7.431, 16.468], [4.036, 4.903, 13.887], [9.76, 2.043, 15.767], [7.811, 9.162, 14.982], [0.768, 10.248, 12.902], [1.786, 4.369, 17.624], [1.716, 8.069, 16.142], [4.788, 1.424, 15.435]]}, "run_times": ["melt and quench of 2 cells with the learned potential PET-MAD, 64 runs (160 atoms): 3,573 to 6,079 s each on 4 vCPUs (AMD EPYC, Intel Xeon).", "r²SCAN relaxation, 128 runs (160 atoms): 104 to 586 s each on 16 vCPUs (AMD EPYC, Intel Xeon).", "HSE06 single point, 4 runs (160 atoms): 405 to 635 s each on 16 vCPUs (AMD EPYC)."]}